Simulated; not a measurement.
{"formula": "Y3Cu6Sn5", "space_group": "Immm", "property": "electric field gradients and quadrupole couplings", "method": {"name": "r²SCAN", "program": "dft", "known_error": "In our tests on 74 crystals, 83 quadrupole couplings of various elements lay typically 10% from the measured ones, and within 25% four times in five, though small ones can be far off."}, "notes": ["The gradients are for atoms at rest. Vzz is the tensor's principal value of largest size. A coupling is the size of eQVzz/h, for the isotope's tabulated quadrupole moment Q (Stone, IAEA, INDC(NDS)-0833, 2021). A site's number counts its element's sites in the structure's order.", "Spin–orbit coupling is left out, which can move the gradients at and beside Sn. In our tests it moved some heavy elements' by next to nothing, and Bi's in Bi₂Se₃ by over half.", "The remaining notes are on the crystal's structure and ground state.", "r²SCAN puts grey tin, the reference for Sn, about 0.1 eV per atom too far below white tin, the metal (against the real difference in Mehl et al., arXiv:2010.07168). So a metal's formation energy can be about 0.1 eV too high for each Sn atom, as our fit to measured intermetallics also finds, with a wide scatter. That changes its energy above the hull only where elemental Sn is a competing phase."], "caution": "Some of these results are doubtful; see the notes after them.", "values": {"sites": {"Y1": {"Vzz_1e21_V_per_m2": -1.41, "asymmetry": 0.24}, "Y2": {"Vzz_1e21_V_per_m2": -1.45, "asymmetry": 0.29}, "Cu1": {"Vzz_1e21_V_per_m2": 2.02, "asymmetry": 0.04, "Vzz_axis": "along b", "isotope": "63Cu", "quadrupole_coupling_size_MHz": 10.8, "highest_NQR_line_MHz": 5.38}, "Cu2": {"Vzz_1e21_V_per_m2": 1.25, "asymmetry": 0.38, "Vzz_axis": "at 66° to its shortest bond (to Sn)", "isotope": "63Cu", "quadrupole_coupling_size_MHz": 6.63, "highest_NQR_line_MHz": 3.39}, "Sn1": {"Vzz_1e21_V_per_m2": -10.5, "asymmetry": 0.01}, "Sn2": {"Vzz_1e21_V_per_m2": 16.8, "asymmetry": 0.03}}}, "structure": {"cell": {"a": 4.277, "b": 9.892, "c": 12.757}, "sites": [["Y", "2a", 0, 0, 0], ["Y", "4i", 0, 0, 0.3124], ["Cu", "4h", 0, 0.1945, 0.5], ["Cu", "8l", 0, 0.2868, 0.1267], ["Sn", "2d", 0.5, 0, 0.5], ["Sn", "8l", 0, 0.3523, 0.3358]], "relaxed_in": "r²SCAN", "starting_structure": "a calculated one from the Alexandria database"}, "ground_state": {"method": "r²SCAN", "program": "dft", "energy_above_hull_meV_per_atom": 20, "magnetic_order": "none"}, "notes_on_the_results": {"notes": ["By Löwdin's projections, Cu1's d orbitals hold 9.76 electrons, and dxy + dx²−y² − (dxz + dyz)/2 − dz² is +0.01, with z along the axis of Vzz; Cu2's d orbitals hold 9.75 electrons, and dxy + dx²−y² − (dxz + dyz)/2 − dz² is −0.02, with z along the axis of Vzz. These counts move charge from anions to cations, so they compare only between sites with like neighbours, and to about 0.03 electron. A positive imbalance makes Vzz more positive, but uneven p orbitals, which aren't counted, often outweigh it.", "At Y1, Y2, Sn1 and Sn2, a coarser mesh of k-points may change the gradient by up to a quarter, or by 0.04 × 10²¹ V/m² where it is small."]}, "run_times": {"this_property": ["r²SCAN single point with electric field gradients, 2 runs (14 atoms): 15 s (324 k-points) and 24 s (675 k-points) on 16 vCPUs (AMD EPYC).", "r²SCAN single point (14 atoms, 324 k-points): 22 s on 16 vCPUs (AMD EPYC).", "Together these used 16 vCPU-minutes."]}}